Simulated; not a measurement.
{"formula": "SrNi6In6", "space_group": "Immm", "property": "plasma frequency and Fermi velocity", "method": {"name": "r²SCAN", "program": "The DFT code and BoltzTraP2 26.3.1", "known_error": "In our tests on 28 metals, its plasma frequencies missed the measured ones by 13% in the median and were mostly too high, most of all in the magnets Fe and FeSn, at 1.7 and 2.6 times the measured."}, "notes": ["BoltzTraP2 interpolated the bands from 8092 irreducible k-points. The sums over the Fermi surface are at 300 K, without spin–orbit coupling. The plasma frequency is Drude's, unscreened. All electrons are taken to have one mean free path λ, which isn't calculated. Correlations that make electrons heavier are left out."], "values": {"plasma_frequency_eV": 3.51, "rms_fermi_velocity_1e5_m_per_s": 3.82, "resistivity_times_mean_free_path_1e-16_ohm_m2": 17.3, "lowest_plasma_frequency_eV": 2.55, "highest_plasma_frequency_eV": 4.79, "resistivity_times_mean_free_path_along_best_axis_1e-16_ohm_m2": 10.6, "resistivity_times_mean_free_path_along_worst_axis_1e-16_ohm_m2": 27.3}, "structure": {"cell": {"a": 5.299, "b": 8.96, "c": 9.204}, "sites": [["Sr", "2a", 0, 0, 0], ["Ni", "4h", 0, 0.2596, 0.5], ["Ni", "8k", 0.25, 0.25, 0.25], ["In", "4g", 0, 0.3334, 0], ["In", "4i", 0, 0, 0.3435], ["In", "4j", 0.5, 0, 0.1825]], "relaxed_in": "r²SCAN", "starting_structure": "a calculated one from the Alexandria database"}, "ground_state": {"method": "r²SCAN", "program": "dft", "energy_above_hull_meV_per_atom": 96, "magnetic_order": "none"}, "notes_on_the_results": {"notes": ["The plasma frequency is 4.79 eV along b, 2.73 along a and 2.55 along c, with a root mean square of 3.51. On their own k-mesh, these sums have 0.54 states per eV and atom at the Fermi level.", "The resistivity times λ is 10.6 × 10⁻¹⁶ Ω m² along b, 23.7 along a and 27.3 along c, with a harmonic mean of 17.3."]}, "run_times": {"this_property": ["r²SCAN single point with band energies, 21 runs (13 atoms, 256 k-points): from 13 s (bands at 71 k-points) to 49 s (bands at 1,011 k-points) on 16 vCPUs (AMD EPYC), summing to 11 min.", "BoltzTraP2, band interpolation and Boltzmann transport, 5 runs (13 atoms, 6 bands): from 3 s (71 irreducible k-points) to 40 s (2,902 irreducible k-points) on 4 vCPUs (AMD EPYC), summing to 63 s.", "BoltzTraP2, band interpolation and Boltzmann transport (13 atoms, 6 bands, 8,092 irreducible k-points): 3.6 min on 32 vCPUs (AMD EPYC).", "Together these used 5.0 vCPU-hours."]}}